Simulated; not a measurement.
{"property": "formation energy and charge levels of a defect in a 2D semiconductor or insulator", "host": "monolayer SnS₂ (1T)", "formula": "SnS2", "defect": "an interstitial of N inside the layer", "symbol": "N_i", "series": ["Interstitials in monolayer SnS₂, with what is put in changing", "Monolayers with N as an interstitial, with the host changing"], "method": "Plane-wave PAW DFT in our DFT code, on a free-standing monolayer that repeats only in its plane, with no symmetry and no vibrations. r²SCAN+rVV10 made 82 rough relaxations in a cell of 36 sites at one k-point, from different sites, remade bonds, random moves and net spins, and from the lowest neutral shapes among 120 relaxations in a learned potential. The search had no starts from the learned potential PET-MAD. In 3,051 other cases its starts gave a neutral form over 0.1 eV (4% of a typical gap) below the other first starts' in 1.0%, and such a form of another defect in 2.4%. That test covered only neutral states. r²SCAN+rVV10 relaxed the lowest few at each charge in the main cell of 108 sites at Γ, and HSE06, which has no dispersion here, relaxed the lowest few of those, and each charge's shape at the next. r²SCAN+rVV10 also tried HSE06's lowest. rev-vdW-DF2 relaxed only r²SCAN+rVV10's lowest, or failing that HSE06's. Each of these three functionals has its own lattice, which is held. Forces were brought under 0.025 eV/Å. The charges from −2 to +2 were tried. The screened hybrid is a single point on HSE06's structure. It is r²SCAN with a share of exact exchange that follows the sheet's calculated screening, from 13% at short range to 100% at long range. Spin–orbit coupling is only in the values that name it, which are single points with any moment along the normal. Each listed charge's lowest state in the main cell was tested by our DFT code's search for lower electronic states. A charged cell is corrected to a lone defect by our own form of the dielectric-slab correction (after Komsa and others, Phys. Rev. X 4, 031044), with r²SCAN+rVV10's static polarisabilities and the far atoms' potentials.", "lab_check_and_known_error": "This kind missed its lab check for levels, sites and ionisation energies, and passed it for the type of doping. The levels were measured by tunnelling in Mo and W dichalcogenides on substrates, while these sheets are free, and are themselves uncertain by 0.1 to 0.35 eV. With spin–orbit shifts added, HSE06's one-electron levels missed 21 measured depths by 0.30 eV on average (14% of the gap, against a mark of 10%), mostly by being shallower, and ordered 87% of clearly different pairs rightly. Its charge transition levels missed 12 by 0.29 eV (15%), the screened hybrid's by 0.27 (14%), and both ordered only 55% rightly. HSE06 had the measured type of doping in 24 of 26 cases, and the site, shape or spin in 10 of 14, some of them measured on thicker crystals, and two hosts' ionisation energies missed by 3% on average. Before doubtful measurements were set aside those were 25 of 29, 10 of 15 and, for three hosts, 6%. No formation energy was checked against a measurement. In r²SCAN+rVV10, and mostly in Mo and W dichalcogenides, a cell about twice as large moved formation energies and levels by 0.02 eV on average (under 1% of the mean energy or gap), though a shallow carrier's can move by 0.2. In that functional VASP repeated 49 formation energies to 0.02 eV on average (0.7% of their mean size), and 99 levels to under 0.01 eV (0.3% of the gap). In 59 cases from across this kind, a search with three times the starts found an HSE06 state that was over 0.1 eV lower (4% of a typical gap) at 10 of 195 charges, by up to 0.85 eV, though at none in a Mo or W dichalcogenide.", "definitions": "A defect counts as named while its guests stay near their sites and no other atom leaves its own by most of a bond. Other defects of the same atoms, such as swaps, weren't searched in full. Charge transition levels are thermodynamic, between the lowest shapes and spins found at each charge, and include the weakly screened energy of charging a sheet in vacuum. Of the band gaps, only the screened hybrid's and G₀W₀'s have that energy too, so a level just beyond another method's edge (a negative depth) can be inside a free sheet's gap. The screened hybrid's depths can be a few tenths of an eV too large, as its gap is mostly wider than G₀W₀'s and lacks spin–orbit coupling. A substrate or a dielectric would narrow the gap, and make donors and acceptors shallower. A carrier spreads over the cell if its mean weight on the outer half of the atoms is over 60% of that on all. A charge that is only such a carrier isn't counted, and a method that doesn't hold a charge has no value for its levels. A defect that is positive at mid-gap acts as a donor, and one that is negative as an acceptor, while a neutral one may still be a deep trap. There two charges are given where a level lies within 0.1 eV, and a neutral defect's spread carrier counts as given up. The screening length is 2π times the in-plane polarisability. One-electron levels are Kohn–Sham eigenvalues above that method's valence band, aligned by the far atoms with no charge correction. They're among the ten bands on either side of the last filled one, less those that spread over the cell. Without spin or spin–orbit coupling each holds two electrons. HSE06's solid reservoirs have r²SCAN+rVV10's cells, which are scaled to its own minimum unless they hold layers, chains or molecules. In a limit that is rich in one of the host's elements, the monolayer sets the other's, and no further compound is considered. A method in which the monolayer is unstable against its elements has no such limits. Heights count from the bent sheet, and nearest atoms are in Å from the defect's middle, with z along the normal. Moments are Hirshfeld's. A small v is a vacancy.", "notes": ["In HSE06 and r²SCAN+rVV10 neutral N_i is metastable, since the same atoms are lower as another defect, which is described at the end. No barrier between them was calculated, and no other neutral value is of that form.", "At the charge +2 the atoms ended in HSE06 as another defect than when neutral, or didn't settle, so the levels and the stable charges leave it out.", "At the charge +1 the atoms ended in HSE06 as another defect than when neutral, or didn't settle, so the levels and the stable charges leave it out.", "At the charge -2, r²SCAN+rVV10 didn't hold a further electron at the defect."], "host_values": {"lattice_constants_Å": {"HSE06": [3.66], "r²SCAN+rVV10": [3.655], "rev-vdW-DF2": [3.683]}, "bonds_in_HSE06_Å": {"Sn–S": [2.56]}, "band_gap_eV": {"HSE06": 2.52, "screened hybrid": 3.58, "r²SCAN+rVV10": 1.95, "rev-vdW-DF2": 1.48, "r²SCAN+rVV10 with spin–orbit coupling": 1.96, "G₀W₀ from r²SCAN, on HSE06's structure": 3.38}, "valence_band_from_the_vacuum_eV": {"HSE06": -7.44, "screened hybrid": -8.03, "r²SCAN+rVV10": -7.11, "rev-vdW-DF2": -6.95, "r²SCAN+rVV10 with spin–orbit coupling": -7.11}, "static_screening_length_in_r²SCAN+rVV10_Å": 46.2, "carriers_trapped_by_the_perfect_sheet": {"about": "In the same cells and methods, the sheet with no defect was searched for a pair of holes or of electrons that traps itself, from joined atoms and broken bonds, and in HSE06 for a single carrier, from a few distortions. A positive depth means that they are lower trapped than in the band, and a negative one that the state is metastable. No barrier to trapping was calculated, and none of this was checked against a measurement.", "states": [{"carriers": "two holes", "structure_in_HSE06": "Of the host's atoms, these have drawn together: S–S from 3.66 to 2.11 Å. Of the host's atoms, these have drawn apart: S–Sn from 2.56 to 3.73 Å and S–Sn from 2.56 to 3.74 Å. The sheet bends by 0.2 Å across the cell.", "transition": "(+2/0)", "above_the_valence_band_eV": {"HSE06": 0.08, "screened hybrid": 0.51, "r²SCAN+rVV10": -0.37}}]}, "formation_energy_eV_per_formula_unit": {"HSE06": -1.36, "r²SCAN+rVV10": -1.38, "rev-vdW-DF2": -1.11}}, "formation_energy_when_neutral_eV": {"caution": "Some of these results are doubtful; see the notes after them.", "from N₂ gas": {"HSE06": 2.58, "r²SCAN+rVV10": 2.28, "rev-vdW-DF2": 2.1}, "notes_on_the_results": {"caution": ["At the charge 0 the same atoms were 0.1 eV lower as another defect, in HSE06, which isn't counted."]}}, "energy_released_as_the_free_neutral_atom_joins_the_sheet_eV": {"HSE06": 2.32, "r²SCAN+rVV10": 2.51, "rev-vdW-DF2": 3.06}, "charge_with_the_Fermi_level_at_mid_gap": {}, "charges_stable_within_the_gap": {"HSE06": [0, -1], "screened hybrid": [0, -1]}, "charge_transition_levels": [{"transition": "(0/-1)", "caution": "Some of these results are doubtful; see the notes after them.", "from_the_vacuum_eV": {"HSE06": -5.68, "screened hybrid": -5.72, "r²SCAN+rVV10": -5.7, "rev-vdW-DF2": -5.83, "r²SCAN+rVV10 with spin–orbit coupling": -5.7}, "above_the_valence_band_eV": {"HSE06": 1.76, "screened hybrid": 2.31, "r²SCAN+rVV10": 1.41, "rev-vdW-DF2": 1.12, "r²SCAN+rVV10 with spin–orbit coupling": 1.41}, "below_the_conduction_band_eV": {"HSE06": 0.76, "screened hybrid": 1.28, "r²SCAN+rVV10": 0.54, "rev-vdW-DF2": 0.37, "r²SCAN+rVV10 with spin–orbit coupling": 0.54}, "notes_on_the_results": {"caution": ["At the charge 0 the same atoms were 0.1 eV lower as another defect, in HSE06, which isn't counted."]}}], "agreement_of_the_methods": "HSE06, r²SCAN+rVV10 and rev-vdW-DF2 agree on the sign of the formation energy from the elements, and span 0.48 eV, or 19% of the largest. From the vacuum, the 4 functionals' (0/-1) levels span 0.15 eV, or 6% of HSE06's gap.", "states": [{"charge": 0, "method": "HSE06", "net_spin_μB": 1, "structure": "One N lies 1.01 Å from the sheet's middle plane, with 1 S at 1.60 Å and 2 Sn at 2.17 Å. Of the host's atoms, these have drawn apart: S–Sn from 2.56 to 3.31 Å (×2).", "largest_moments_μB": ["N 0.43", "S 0.30", "Sn 0.06", "S 0.06", "S 0.06"], "Bader_charges_e": ["N -1.38"], "one_electron_levels_in_the_gap_eV": {"HSE06": ["0.34: up, filled, 68% on S, 23% on N, 9% on Sn", "0.67: up, filled, 78% on S, 13% on N, 10% on Sn", "0.83: down, filled, 76% on S, 13% on N, 11% on Sn", "2.11: down, empty, 53% on S, 26% on N, 21% on Sn"], "r²SCAN+rVV10 with spin–orbit coupling": ["0.35: filled", "0.66: filled", "0.81: filled", "1.44: empty"]}, "nearest_atoms": ["N 0.00 0.00 1.08", "S -1.04 0.60 2.14", "Sn 1.38 1.27 -0.01", "Sn -0.41 -1.83 -0.01", "S 1.40 -0.81 -1.53", "Sn -2.54 1.47 0.06", "S 3.24 0.24 1.43", "S 1.41 -2.92 1.43", "S -2.34 -0.66 -1.28", "S -0.60 2.36 -1.29", "S 1.28 3.38 1.50", "S -2.28 -2.80 1.50", "Sn 3.20 -1.85 -0.06"]}, {"charge": -1, "method": "HSE06", "net_spin_μB": 0, "structure": "One N lies 1.04 Å from the sheet's middle plane, with 1 S at 1.64 Å and 2 Sn at 2.11 Å. Of the host's atoms, these have drawn apart: S–Sn from 2.56 to 3.21 Å (×2). The sheet bends by 0.2 Å across the cell.", "Bader_charges_e": ["N -1.46"], "one_electron_levels_in_the_gap_eV": {"HSE06": ["0.90: filled, 56% on S, 31% on N, 13% on Sn", "0.94: filled, 76% on S, 12% on N, 11% on Sn"], "r²SCAN+rVV10 with spin–orbit coupling": ["0.89 (×2): filled", "0.92 (×2): filled"]}, "charge_correction_eV": 0.6, "nearest_atoms": ["N 0.00 0.00 1.16", "S -1.16 0.67 2.10", "Sn -0.53 -1.70 0.03", "Sn 1.21 1.31 0.03", "S 1.31 -0.76 -1.54", "Sn -2.62 1.51 0.31", "S 1.31 -2.88 1.44", "S 3.15 0.30 1.43", "S -2.49 -0.59 -1.20", "S -0.74 2.45 -1.21", "S 1.17 3.45 1.55", "S -2.40 -2.74 1.56", "Sn 3.07 -1.77 -0.06"]}], "lowest_neutral_shapes_of_the_search": [{"method": "r²SCAN+rVV10, roughly, in the small cell", "above_the_lowest_eV": 0.0, "net_spin_μB": 1, "structure": "One N lies 0.99 Å from the sheet's middle plane, with 1 S at 1.61 Å and 2 Sn at 2.17 Å. Of the host's atoms, these have drawn apart: S–Sn from 2.57 to 3.30 Å and S–Sn from 2.57 to 3.32 Å."}, {"method": "r²SCAN+rVV10, roughly, in the small cell", "above_the_lowest_eV": 2.29, "net_spin_μB": 1, "structure": "One N lies 0.48 Å from the sheet's middle plane, bridging two atoms, with 2 S at 1.70 and 1.78 Å and 1 Sn at 2.03 Å. Of the host's atoms, these have drawn apart: S–Sn from 2.57 to 3.16 Å."}], "the_same_neutral_atoms_as_another_defect": {"lower_by_eV": {"HSE06": 0.12, "r²SCAN+rVV10": 0.16}, "method": "HSE06", "net_spin_μB": 1, "structure": "One S lies 1.13 Å outwards and 0.08 Å sideways from a site of S, with 1 N at 1.63 Å. From it, that site's other neighbours are 3 Sn at 3.35 (×2) and 3.41 Å. One N lies 0.49 Å inwards and 0.09 Å sideways from a site of S, with 1 S at 1.63 Å and 3 Sn at 2.25 (×2) and 2.46 Å."}, "run_times": ["r²SCAN+rVV10 single point in our DFT code (36 atoms): 12 s on 4 vCPUs (AMD EPYC).", "r²SCAN+rVV10 rough relaxations of the search, up to eight in turn, in our DFT code, 18 runs (37 atoms): 29 to 861 s each on 4 vCPUs (AMD EPYC, AMD EPYC 9755, Intel Xeon).", "relaxations with a learned potential, and not DFT (37 atoms): 9 s on one shared H100.", "r²SCAN+rVV10 single point in our DFT code, 6 runs (108 to 109 atoms): 35 to 169 s each on 16 vCPUs (AMD EPYC, AMD EPYC 9755).", "r²SCAN+rVV10 relaxation in our DFT code, 9 runs (109 atoms): 178 to 710 s each on 16 vCPUs (AMD EPYC 9755, Intel Xeon Platinum 8488C).", "HSE06 single point in our DFT code (108 atoms): 15 s on one H200.", "HSE06 relaxation in our DFT code, 13 runs (109 atoms): 15 to 52 s each on one H100.", "r²SCAN+rVV10 search for a lower electronic state in our DFT code, 6 runs (109 atoms): 268 to 463 s each on 16 vCPUs (AMD EPYC 9755, Intel Xeon 6975P-C, Intel Xeon Platinum 8488C).", "HSE06 search for a lower electronic state in our DFT code, 6 runs (109 atoms): 35 to 40 s each on one H100.", "screened hybrid single point in our DFT code (108 atoms): 28 s on one H200.", "screened hybrid single point with a search for a lower electronic state in our DFT code, 4 runs (109 atoms): 48 to 122 s each on one H100.", "rev-vdW-DF2 single point in our DFT code (108 atoms): 37 s on 16 vCPUs (AMD EPYC).", "rev-vdW-DF2 relaxation with a search for a lower electronic state in our DFT code, 4 runs (109 atoms): 202 to 433 s each on 16 vCPUs (AMD EPYC 9755).", "r²SCAN+rVV10 spin–orbit single point in our DFT code (108 atoms): 14 s on one H200.", "r²SCAN+rVV10 spin–orbit single point with a search for a lower electronic state in our DFT code, 4 runs (109 atoms): 12 to 32 s each on one H100."]}